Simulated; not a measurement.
{"formula": "Mg3Ni4Al", "space_group": "P4/mmm", "property": "optical response and colour of a metal", "method": {"name": "r²SCAN", "program": "dft", "known_error": "In our tests on 21 metals, its reflectance near 633 nm missed the measured one by 4 percentage points in the median, but by 19 to 28 in copper, TiN and AuAl₂, and in an earlier test by 38 in VN."}, "notes": ["The spectrum is that of independent particles, without local fields or spin–orbit coupling. The free electrons' damping isn't calculated, but taken as 0.1 eV. The transitions between bands are smeared by 0.1 eV, and their lifetimes, which would smooth peaks and dips, are left out.", "A reflectance is a flat surface's at normal incidence, and the colour is that of its mirror reflection in daylight. They and ε are means over polarisations. The film is free-standing and has that mean ε, and the sunlight is AM1.5G. The sphere is far smaller than the wavelength, and a value for a range is a mean over photon energy. The dip is the lowest clear local minimum from 390 to 750 nm, and its place is only rough.", "The lowest plasmon is taken as the first energy at which ε₁ rises through zero with an ε₂ under 2, or under 5 if that zero is sharp. The strongest peak of energy loss can lie far higher. Over 8 eV ε₁ often grazes zero, so the plasmon can be many eV wide, and another zero could have counted. Its energy hasn't been tested against measurement."], "structure": {"cell": {"a": 2.894, "c": 12.617}, "sites": [["Mg", "1a", 0, 0, 0], ["Mg", "2g", 0, 0, 0.2579], ["Ni", "2h", 0.5, 0.5, 0.1299], ["Ni", "2h", 0.5, 0.5, 0.3925], ["Al", "1b", 0, 0, 0.5]], "relaxed_in": "r²SCAN", "starting_structure": "a calculated one from the Alexandria database"}, "values": {"unscreened_plasma_energy_of_free_electrons_eV": 5.18, "least_unscreened_plasma_energy_over_polarisations_eV": 5.07, "polarisation_of_plasmon_and_onset": "none, as they are those of the mean ε", "lowest_plasmon_eV": 14.91, "interband_onset_eV": null, "reflectance_percent": {"450 nm": 46, "550 nm": 49, "633 nm": 56, "650 nm": 58}, "permittivity_at_633_nm": {"ε1": -5.4, "ε2": 11}, "dip_in_reflectance": {"wavelength_nm": 390, "reflectance_percent": 38}, "interband_ε2": {"0.5 eV": 78, "0.75 eV": 35, "1 eV": 24, "1.25 eV": 18, "1.5 eV": 14, "2 eV": 11, "3 eV": 9.2, "5 eV": 5.2}, "plasmonic_quality_−ε1/ε2_at_633_nm": 0.48, "colour_CIELAB": {"L*": 76, "a*": 4, "b*": 4, "C*": 6}, "sunlight_absorbed_by_an_opaque_piece_percent": 36, "daylight_through_a_10_nm_film_percent": 37, "width_of_hyperbolic_range_eV": 0.0, "absorption_of_a_small_sphere_in_water_um2_per_um3": {"400 to 700 nm": 23, "700 to 1350 nm": 5.8}, "mean_interband_ε2_from_800_to_2500_nm": 28}, "ground_state": {"method": "r²SCAN", "program": "dft", "energy_above_hull_meV_per_atom": 45, "magnetic_order": "none"}, "notes_on_the_results": {"notes": ["The free electrons' plasma energy is 5.18 eV (5.1 across c and 5.4 along c). The mean ε₁ first rises through zero at 3.00 eV, but with an ε₂ of 9.3 that is too damped to count as a plasmon. The lowest zero that is sharp, or has little loss, is the plasmon at 14.91 eV.", "Up to 8 eV, the mean ε₂ of the transitions between bands has a local peak of 17 at 3.5 eV. It is already over 1 at 0.3 eV, the lowest energy that is looked at, so no onset is given. A clear window, in which it stays under 1 just above the plasmon, is looked for only where the plasmon lies under 5 eV.", "At 633 nm, depending on the polarisation, it reflects 56% across c and 58% along c, a contrast of 3 points by the unrounded values.", "Between 0.5 and 5 eV, a small sphere of it in water absorbs with its most prominent peak at 2.96 eV, where its cross-section for each volume is 31 μm² per μm³ and ε is −1.1 + 7.8i for the polarisation that absorbs most. By 5 eV that cross-section has risen further, to 100. The sphere's plasmon needs ε₁ near −3.5 and a small ε₂.", "From 2.48 eV to 2.57 eV, ε₁ is negative for one polarisation and positive for another. But to count as hyperbolic it has to be larger in size than ε₂ in both, and no such range is 0.05 eV wide. Within that stretch it comes nearest at 2.52 eV, where ε is 0.13 + 11i across c and −4.1 + 12i along c."]}, "run_times": {"this_property": ["r²SCAN single point with independent-particle optics (8 atoms, 576 k-points, 288-point k-mesh for the optics, 108 bands, k·p interpolation between the k-points): 1.8 min on 4 vCPUs (AMD EPYC)."]}}